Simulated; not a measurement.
{"material": "amorphous SiO₂/largely crystalline HfO₂ with an oxide layer of 50% Gd and 50% La", "family": "dipole layers between amorphous silica and largely crystalline hafnia", "design": {"dopant": "La", "codopant": "Gd", "share": 50}, "added_cations_1e14_per_cm2": {"Gd": 3.63, "La": 3.63}, "method": "Learned potentials made this structure. NEP89 quenched the two films, and PET-MAD relaxed them, and then, with every mass set to 25 u, melted the middle of the stack at 5000 K, held it at 3200 K for 4.5 ps, cooled it to 1400 K in 9 ps and then to 100 K, and relaxed it. r²SCAN in VASP at 420 eV (PAW, Γ point, dipole correction) then relaxed it for up to 12 steps, towards 0.12 eV/Å. Atoms tagged 0 stayed where the potentials put them, and those tagged 2 moved as one body. A threshold shift is the vacuum step of a blank, which is the same stack with a layer of HfO₂, less this stack's. The learned potential is poor for open 4f shells, so it melted Y in place of Gd, and only the DFT relaxation tells the two apart. There Gd is trivalent, with its 4f electrons held in the core, so their levels are left out of the gap. Our DFT code has no PAW file of Eu, Gd or Yb with 4f in the core, so VASP calculated these cells. The undoped ones are our DFT code's.", "check_against_measurements": "This method missed its check: for six elements, differences between mean shifts were 0.32 V off, where 0.25 was allowed and predicting no change gives 0.44. That supports a large change's direction, and not its size. The other quantities are unchecked. Measured with Gd alone, in other stacks: about −0.35 V from a cap of unknown dose, though +0.11 V without the gate's silicon overlayer (Caraveo-Frescas et al., Applied Physics Letters, 2012).", "limits": "There is no silicon channel, gate metal or fixed charge, and the layer was put at the interface by hand. The potentials have no explicit long-range electrostatics. PET-MAD's energies favour large dipoles more than r²SCAN's do, so it probably exaggerates differences between layers. The slab's free faces can set its gap. The melt's height is fixed by an assumed volume for each oxide, which the added thickness mostly repeats.", "note": "This is one small glass. Its step scatters from glass to glass by 0.6 to 1.2 V, depending on the layer, so only the mean of many is a prediction. A state's shares are of its weight inside VASP's PAW spheres, and another division would give other shares.", "zero_of_the_shifts": "The blank only adds HfO₂ to HfO₂, which should shift nothing, yet its vacuum step lies 0.26 ± 0.05 V from that of the stack with no layer, for an unknown cause. So the zero of these shifts is unsure by about that much, and those from the blank were mostly more negative than the measured ones.", "threshold_shift_of_all_cells_V": {"mean": -0.617, "standard_error": 0.077, "cells": 128, "mean_from_the_stack_with_no_layer": -0.352}, "r2SCAN": {"vacuum_step_hafnia_less_silica_eV": 0.504, "slab_gap_eV": 3.076, "highest_filled_state_shares": {"O": 0.93, "Si": 0.0, "Hf": 0.05, "La": 0.0, "Gd": 0.01}, "lowest_empty_state_shares": {"O": 0.51, "Si": 0.48, "Hf": 0.0, "La": 0.0, "Gd": 0.0}, "threshold_shift_V": -1.388, "largest_force_left_eV_per_angstrom": 1.206, "dopants": {"Gd": {"effective_coordination_number": 5.29, "oxygen_bond_angstrom": 2.324, "share_of_its_oxygens_on_Si": 0.19, "share_of_its_oxygens_on_Hf": 0.9}, "La": {"effective_coordination_number": 5.59, "oxygen_bond_angstrom": 2.444, "share_of_its_oxygens_on_Si": 0.16, "share_of_its_oxygens_on_Hf": 0.95}}, "Si_O_Si_bridges": 43, "oxygens_on_one_Si": 9, "O_O_bonds": 0}, "structure_from_the_learned_potentials": {"cell_angstrom": [10.5, 10.5, 29.0], "elements": "O Si O O O O Si O O O Si O O Si O O Si Si Si O O Si O O O Si Si O Si O O O Si O O Si Si O O Si O Si O Si O O O O Si Si O O Si O O Si O O Si O O O O O O O Si O O O Si O O O Hf O O O O O Hf O O Hf O O Hf O O O Hf O O O Hf O O O Hf O Hf O O O O O O O O O O O Hf O O Hf Hf Hf O O Hf O O Hf Hf Hf Hf Hf Hf Hf O O O Hf Hf Hf O O O O O O Hf O La Gd La O Gd O O Gd O O O O Gd La O O O O O La", "tags": "01001000101100110111010010110011010010011000100000010010000101110110111111221222111211221221211221211122211212222211212222212122211111112111121211111111111111111111", "positions_angstrom": [[7.891, 5.193, 6.155], [9.336, 1.801, 10.195], [6.822, 0.282, 7.884], [1.609, 0.13, 7.835], [1.866, 1.54, 10.092], [0.536, 1.276, 5.713], [8.693, 3.921, 6.819], [8.406, 7.182, 7.856], [3.996, 4.69, 16.023], [0.491, 7.145, 7.748], [8.793, 4.681, 9.928], [7.807, 1.721, 9.7], [2.058, 3.404, 5.205], [9.74, 7.282, 8.795], [9.648, 6.102, 9.958], [7.219, 8.962, 9.68], [4.563, 2.6, 8.093], [2.242, 7.714, 11.312], [1.739, 4.775, 12.465], [7.319, 5.027, 10.587], [5.439, 8.671, 7.588], [10.146, 9.399, 10.926], [3.94, 5.146, 5.066], [1.858, 6.798, 5.475], [1.678, 6.355, 11.975], [4.308, 0.776, 5.765], [6.081, 6.047, 10.994], [3.576, 8.238, 12.01], [6.03, 9.64, 8.738], [7.02, 7.79, 5.682], [6.739, 9.975, 12.173], [1.266, 5.005, 15.679], [7.302, 1.797, 8.151], [9.964, 8.754, 9.44], [4.41, 7.724, 5.32], [0.564, 7.515, 6.152], [7.412, 8.844, 11.297], [9.622, 7.086, 5.524], [4.414, 2.258, 5.016], [2.998, 2.489, 10.813], [8.981, 8.671, 11.794], [1.221, 1.483, 8.637], [6.127, 2.892, 8.191], [3.434, 6.524, 5.802], [5.036, 5.704, 12.131], [3.928, 3.719, 7.139], [5.436, 10.142, 5.407], [4.317, 1.161, 7.356], [8.194, 6.815, 6.276], [3.628, 3.622, 5.55], [8.135, 2.38, 6.867], [6.341, 6.919, 14.618], [0.884, 2.815, 6.134], [3.536, 6.479, 7.412], [10.125, 1.572, 8.812], [1.424, 10.497, 6.213], [8.848, 4.271, 8.38], [2.868, 0.084, 5.477], [5.616, 8.594, 5.971], [2.801, 4.56, 13.702], [0.703, 9.109, 5.894], [6.804, 7.358, 11.651], [2.284, 3.897, 11.214], [4.872, 9.983, 9.784], [10.112, 3.799, 6.046], [4.022, 2.79, 9.588], [3.936, 6.915, 8.87], [1.507, 2.741, 7.65], [5.264, 6.405, 9.548], [9.838, 0.512, 11.087], [2.77, 5.351, 15.197], [2.703, 7.386, 9.728], [4.903, 9.202, 14.015], [3.133, 8.572, 18.806], [10.092, 0.667, 22.455], [8.345, 10.05, 22.168], [0.918, 0.556, 15.029], [6.593, 9.728, 23.979], [8.343, 7.327, 21.976], [8.34, 2.077, 21.968], [10.113, 0.38, 16.477], [0.478, 6.242, 17.89], [6.646, 5.956, 20.388], [4.842, 8.581, 23.557], [9.715, 8.516, 19.354], [6.769, 0.779, 20.222], [1.341, 8.583, 23.56], [1.341, 4.804, 22.17], [9.95, 0.769, 20.306], [4.841, 10.052, 22.165], [8.341, 3.328, 23.554], [8.488, 1.383, 18.105], [8.342, 4.802, 22.168], [9.065, 7.258, 15.232], [8.323, 7.012, 19.84], [3.093, 2.036, 23.924], [3.096, 7.287, 23.933], [4.496, 1.012, 17.99], [6.592, 5.916, 22.459], [1.009, 0.638, 17.988], [8.043, 2.654, 16.343], [2.027, 3.093, 17.206], [4.839, 4.803, 22.169], [6.588, 7.288, 23.927], [6.591, 2.036, 23.922], [0.274, 3.316, 19.355], [3.108, 5.895, 20.351], [4.838, 7.328, 21.973], [3.078, 1.018, 20.341], [4.839, 2.077, 21.968], [10.088, 2.035, 23.927], [1.341, 10.052, 22.167], [3.091, 0.667, 22.453], [1.338, 7.33, 21.978], [6.95, 8.696, 19.562], [8.378, 10.142, 19.228], [8.343, 8.58, 23.559], [4.973, 1.753, 19.787], [3.09, 9.729, 23.98], [1.338, 2.08, 21.97], [4.84, 3.328, 23.554], [10.093, 9.727, 23.983], [10.089, 7.285, 23.936], [1.214, 1.605, 19.684], [10.091, 5.918, 22.462], [0.32, 4.195, 17.512], [1.34, 3.33, 23.556], [6.593, 0.665, 22.452], [3.09, 5.918, 22.461], [9.753, 7.674, 17.043], [8.003, 4.242, 15.011], [8.706, 4.055, 17.784], [6.117, 3.127, 16.763], [4.868, 4.992, 19.867], [5.075, 8.205, 18.733], [4.06, 2.784, 16.969], [6.591, 4.476, 23.982], [8.6, 9.456, 17.214], [5.059, 6.268, 18.32], [9.987, 6.032, 20.387], [3.957, 3.417, 19.012], [10.091, 4.475, 23.984], [4.683, 7.26, 13.607], [3.09, 4.476, 23.984], [6.942, 9.319, 15.29], [8.411, 2.912, 19.776], [6.512, 5.527, 16.524], [3.437, 1.578, 15.519], [1.534, 2.577, 14.939], [0.32, 4.333, 13.061], [8.246, 0.851, 15.424], [4.598, 10.275, 11.987], [5.328, 8.878, 16.953], [3.194, 6.885, 14.858], [3.618, 1.69, 12.03], [6.266, 3.4, 19.903], [1.407, 7.234, 19.692], [2.883, 9.996, 16.645], [8.037, 6.764, 17.865], [9.44, 3.379, 10.727], [10.17, 2.625, 16.185], [1.134, 8.91, 11.372], [0.653, 9.0, 16.596], [8.97, 5.677, 13.704]]}, "structure_after_r2SCAN": {"cell_angstrom": [10.5, 10.5, 29.0], "elements": "O Si O O O O Si O O O Si O O Si O O Si Si Si O O Si O O O Si Si O Si O O O Si O O Si Si O O Si O Si O Si O O O O Si Si O O Si O O Si O O Si O O O O O O O Si O O O Si O O O Hf O O O O O Hf O O Hf O O Hf O O O Hf O O O Hf O O O Hf O Hf O O O O O O O O O O O Hf O O Hf Hf Hf O O Hf O O Hf Hf Hf Hf Hf Hf Hf O O O Hf Hf Hf O O O O O O Hf O La Gd La O Gd O O Gd O O O O Gd La O O O O O La", "tags": "01001000101100110111010010110011010010011000100000010010000101110110111111221222111211221221211221211122211212222211212222212122211111112111121211111111111111111111", "positions_angstrom": [[7.891, 5.193, 6.155], [9.348, 1.789, 10.189], [6.822, 0.282, 7.884], [1.609, 0.13, 7.835], [1.83, 1.566, 10.089], [0.536, 1.276, 5.713], [8.693, 3.921, 6.819], [8.406, 7.182, 7.856], [4.587, 3.986, 15.396], [0.491, 7.145, 7.748], [8.847, 4.683, 9.907], [7.818, 1.74, 9.696], [2.058, 3.404, 5.205], [9.74, 7.282, 8.795], [9.717, 6.088, 9.941], [7.295, 8.999, 9.614], [4.563, 2.6, 8.093], [2.424, 7.868, 11.272], [1.992, 4.848, 12.174], [7.409, 5.093, 10.568], [5.439, 8.671, 7.588], [10.18, 9.386, 10.914], [3.94, 5.146, 5.066], [1.858, 6.798, 5.475], [1.87, 6.423, 11.744], [4.308, 0.776, 5.765], [6.14, 6.123, 10.778], [3.659, 8.332, 12.18], [6.03, 9.64, 8.738], [7.02, 7.79, 5.682], [6.807, 10.08, 12.141], [1.89, 4.324, 15.348], [7.302, 1.797, 8.151], [9.995, 8.753, 9.417], [4.41, 7.724, 5.32], [0.564, 7.515, 6.152], [7.399, 8.92, 11.241], [9.622, 7.086, 5.524], [4.414, 2.258, 5.016], [2.994, 2.493, 10.76], [8.976, 8.651, 11.73], [1.221, 1.483, 8.637], [6.127, 2.892, 8.191], [3.434, 6.524, 5.802], [4.993, 5.69, 11.771], [3.928, 3.719, 7.139], [5.436, 10.142, 5.407], [4.317, 1.161, 7.356], [8.194, 6.815, 6.276], [3.628, 3.622, 5.55], [8.135, 2.38, 6.867], [6.679, 6.335, 14.117], [0.884, 2.815, 6.134], [3.536, 6.479, 7.412], [10.12, 1.581, 8.791], [1.424, 10.497, 6.213], [8.848, 4.271, 8.38], [2.868, 0.084, 5.477], [5.616, 8.594, 5.971], [3.201, 4.56, 13.213], [0.703, 9.109, 5.894], [6.706, 7.451, 11.555], [2.407, 4.0, 10.858], [4.89, 9.906, 9.804], [10.112, 3.799, 6.046], [4.103, 2.609, 9.6], [4.12, 7.141, 8.744], [1.507, 2.741, 7.65], [5.459, 6.498, 9.301], [9.854, 0.508, 11.072], [3.32, 4.861, 14.865], [2.981, 7.672, 9.689], [5.239, 8.785, 14.149], [3.662, 7.82, 18.349], [10.516, -0.145, 21.949], [8.769, 9.239, 21.662], [1.687, -0.122, 14.595], [7.017, 8.917, 23.474], [8.768, 6.515, 21.47], [8.764, 1.265, 21.463], [10.785, -0.3, 15.966], [0.941, 5.519, 17.412], [7.095, 5.164, 19.875], [5.266, 7.769, 23.051], [10.197, 7.719, 18.823], [7.119, -0.08, 19.724], [1.765, 7.771, 23.055], [1.765, 3.992, 21.665], [10.418, -0.028, 19.819], [5.266, 9.24, 21.659], [8.765, 2.516, 23.049], [8.874, 0.77, 17.72], [8.767, 3.99, 21.662], [9.337, 6.793, 14.887], [8.778, 6.273, 19.366], [3.517, 1.224, 23.418], [3.521, 6.475, 23.427], [4.997, 0.255, 17.353], [7.016, 5.104, 21.953], [1.558, -0.102, 17.518], [8.639, 2.02, 15.894], [2.678, 2.255, 16.473], [5.264, 3.992, 21.663], [7.013, 6.476, 23.422], [7.015, 1.224, 23.416], [0.953, 2.545, 18.798], [3.564, 5.066, 19.859], [5.262, 6.516, 21.467], [3.564, 0.216, 19.816], [5.264, 1.266, 21.462], [10.512, 1.223, 23.421], [1.765, 9.241, 21.662], [3.516, -0.145, 21.947], [1.763, 6.518, 21.472], [7.476, 7.935, 19.179], [8.837, 9.484, 18.798], [8.767, 7.768, 23.053], [5.432, 0.953, 19.239], [3.515, 8.917, 23.475], [1.762, 1.268, 21.465], [5.264, 2.516, 23.048], [10.518, 8.915, 23.478], [10.513, 6.473, 23.431], [1.699, 0.791, 19.252], [10.515, 5.106, 21.956], [0.938, 3.436, 17.013], [1.764, 2.518, 23.051], [7.018, -0.147, 21.947], [3.515, 5.106, 21.955], [10.232, 7.017, 16.676], [8.501, 3.647, 14.572], [9.367, 3.36, 17.29], [6.7, 2.476, 16.292], [5.308, 4.149, 19.372], [5.592, 7.348, 18.459], [4.675, 2.016, 16.317], [7.015, 3.664, 23.476], [9.173, 8.858, 16.821], [5.5, 5.458, 17.868], [10.378, 5.19, 19.894], [4.499, 2.624, 18.39], [10.515, 3.664, 23.478], [4.943, 6.964, 13.455], [3.514, 3.664, 23.478], [7.554, 8.694, 15.048], [8.931, 2.413, 19.354], [6.926, 4.908, 16.029], [4.267, 0.991, 14.574], [2.162, 1.973, 14.303], [0.635, 4.301, 12.808], [8.88, 0.203, 14.996], [4.688, 10.35, 12.592], [6.012, 7.989, 16.716], [3.684, 6.476, 14.918], [3.433, 1.749, 12.086], [6.72, 2.581, 19.497], [1.89, 6.489, 19.198], [3.533, 9.092, 16.237], [8.508, 6.038, 17.394], [9.45, 3.38, 10.728], [10.757, 1.92, 15.67], [1.192, 8.951, 11.327], [1.181, 8.268, 16.115], [9.124, 5.302, 13.261]]}, "run_times": ["melt and quench of 2 cells with the learned potential PET-MAD, 64 runs (164 atoms): 2,233 to 5,214 s each on 4 vCPUs (AMD EPYC, Intel Xeon).", "r²SCAN relaxation in VASP, 128 runs (164 atoms): 1,324 to 6,794 s each on 16 vCPUs (AMD EPYC, Intel Xeon).", "HSE06 single point in VASP, 4 runs (164 atoms): 1,535 to 2,508 s each on 16 vCPUs (AMD EPYC)."]}